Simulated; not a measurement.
{"formula": "Mg2In6Bi", "space_group": "C2/m", "property": "Bader charges", "method": {"name": "r²SCAN, with Bader's analysis of the density", "program": "our DFT code", "known_error": "In our tests on over 100 crystals, our DFT code's and VASP's mean charges of an element differed by 0.01 e in the median, and by about 0.3 e at most, in perchlorates, where our DFT code's match a calculation with all the electrons."}, "notes": ["Sites are numbered by element in the order of the structure's list, and are given only where an element's atoms differ by 0.05 e or more.", "A Bader charge is not an oxidation state: in a salt it's usually smaller, and in an alloy it also counts how the atoms share the space.", "Our own script averages the atoms' charges, and gives any maximum of the density on a bond between two like atoms of a non-metal or metalloid to those atoms.", "Electrons between the atoms, as in an electride, count as an atom's unless the density has a maximum there.", "The values leave out spin–orbit coupling."], "structure": {"cell": {"a": 13.754, "b": 3.365, "c": 10.327, "beta": 105.38}, "sites": [["Mg", "4i", 0.3392, 0, 0.7711], ["In", "4i", 0.004, 0, 0.3418], ["In", "4i", 0.3237, 0, 0.1179], ["In", "4i", 0.3279, 0, 0.4345], ["Bi", "2a", 0, 0, 0]], "relaxed_in": "r²SCAN", "starting_structure": "a calculated one from the Alexandria database"}, "values": {"mean_charges_e": {"Mg": 1.38, "In": -0.32, "Bi": -0.82}, "charges_of_unlike_sites_e": {"In1": -0.32, "In2": -0.26, "In3": -0.39}, "mean_basin_volumes_Å3": {"Mg": 9.2, "In": 29.1, "Bi": 37.5}}, "ground_state": {"method": "r²SCAN", "program": "our DFT code", "energy_above_hull_meV_per_atom": 93, "magnetic_order": "none"}, "run_times": {"this_property": ["Our DFT code, r²SCAN single point with Bader charges (9 atoms, 400 k-points): 10 s on 16 vCPUs (AMD EPYC)."]}}